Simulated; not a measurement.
{"formula": "La2Ni2Zn3Al", "space_group": "Cm", "property": "Bader charges", "method": {"name": "r²SCAN, with Bader's analysis of the density", "program": "our DFT code", "known_error": "In our tests on over 100 crystals, our DFT code's and VASP's mean charges of an element differed by 0.01 e in the median, and by about 0.3 e at most, in perchlorates, where our DFT code's match a calculation with all the electrons."}, "notes": ["Sites are numbered by element in the order of the structure's list, and are given only where an element's atoms differ by 0.05 e or more.", "A Bader charge is not an oxidation state: in a salt it's usually smaller, and in an alloy it also counts how the atoms share the space.", "Our own script averages the atoms' charges, and gives any maximum of the density on a bond between two like atoms of a non-metal or metalloid to those atoms.", "Electrons between the atoms, as in an electride, count as an atom's unless the density has a maximum there."], "structure": {"cell": {"a": 9.773, "b": 4.165, "c": 7.312, "beta": 90.02}, "sites": [["La", "2a", 0, 0, 0], ["La", "2a", 0.1052, 0, 0.4909], ["Ni", "2a", 0.2637, 0, 0.9838], ["Ni", "2a", 0.8349, 0, 0.4951], ["Zn", "2a", 0.3855, 0, 0.2965], ["Zn", "2a", 0.3905, 0, 0.6837], ["Zn", "2a", 0.7175, 0, 0.1863], ["Al", "2a", 0.7196, 0, 0.7985]], "relaxed_in": "r²SCAN", "starting_structure": "a calculated one from the Open Quantum Materials Database"}, "values": {"mean_charges_e": {"La": 1.28, "Ni": -1.16, "Zn": -0.33, "Al": 0.75}, "charges_of_unlike_sites_e": {"Ni1": -1.3, "Ni2": -1.02}, "mean_basin_volumes_Å3": {"La": 22.3, "Ni": 18.1, "Zn": 17.9, "Al": 14.3}}, "ground_state": {"method": "r²SCAN", "program": "our DFT code", "energy_above_hull_meV_per_atom": 17, "magnetic_order": "none"}, "run_times": {"this_property": ["Our DFT code, r²SCAN single point with Bader charges (8 atoms, 576 k-points): 34 s on 16 vCPUs (AMD EPYC)."]}}